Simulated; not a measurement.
{"material": "amorphous Ge₀.₉Ga₀.₁O₁.₉₅ on 4H-SiC", "family": "amorphous insulators on GaN and silicon carbide", "design": {"channel": "4H-SiC", "host": "Ge", "guest": "Ga", "share": 0.1, "nitrogen": 0}, "what": "one periodic stack of amorphous Ge₀.₉Ga₀.₁O₁.₉₅ and 4H-SiC(0001), with two interfaces", "formula": "Ga4C120Ge33H24O84Si120", "method": "Quenched from the melt with the learned potential PET-MAD, and partly relaxed in r²SCAN with the channel's inner planes held. The barriers use this stack's line-up, HSE06 edges for the channel, and dielectric-dependent PBE0 edges for the vibrating glass. The channel is two mirrored halves, whose backs are capped with hydrogen and face each other across a gap.", "check_against_measurements": {"summary": "Barriers for holes were compared with 18 photoemission values from three groups, mostly of simple oxides on GaN. A change of insulator within one group's values was 0.63 eV off, against 1.03 eV for predicting no change, but among the metal oxides alone it was hardly better than predicting no change. Barriers for electrons failed the same check (1.6 eV off, no better than no change), and oxynitrides, the interface's own dipole and the other properties are unchecked.", "properties": {"barrier for holes": {"bar": "missed, with an error in a change of 0.63 eV, where 0.5 was allowed and predicting no change gives 1.03", "least_change_taken_as_resolved": "0.65 eV"}}, "failed": {"barrier for electrons": "an error in a change of 1.63 eV, against a bar of 0.50 and 1.60 for predicting no change"}}, "known_limit": "Against 12 measured cases on GaN and SiC, ten of this method's conduction edges were within about 0.8 eV, as often high as low. MgO's was about 3 eV too low, and that of an oxide of Al and Ti 1.5 eV too high. So a change in the barrier for electrons between insulators was no better than predicting none.", "caveats": ["By our own rule, a cell is partly crystallised if its cations' strongest Bragg peak is over half a perfect crystal's. Glassy ones have 0.15 to 0.4 of it, and some lie between.", "The hybrid's gaps of these glasses can miss those of real films by about 2 eV either way. Silica's is 9.9 eV against a measured 8.9 (Afanas'ev and Stesmans, 2000), and MgO's barriers on GaN are 2.3 eV for holes and 0.1 for electrons, against a measured 1.2 and 2.8 (Supardan and colleagues, 2019)."], "quench_ps": 13.8, "partly_crystallised": false, "strongest_bragg_peak_of_the_cations": 0.175, "barriers_ev": {"electrons": 0.386, "holes": 3.105}, "r2scan_gap_at_one_k_point_ev": 2.523, "largest_force_left_ev_angstrom": 0.044, "structure_from_learned_potential": {"lattice_angstrom": [[9.228, 5.328, 0.0], [-9.228, 5.328, 0.0], [0.0, 0.0, 46.771]], "sites_fractional": [["Si", 0.9967, 0.5012, 0.5833], ["Si", 0.1661, 0.8357, 0.5833], ["Si", 0.9993, 0.9998, 0.5844], ["Si", 0.1621, 0.3354, 0.586], ["Si", 0.3242, 0.6658, 0.5861], ["Si", 0.3265, 0.1698, 0.5864], ["Si", 0.5012, 0.4999, 0.5879], ["Si", 0.6597, 0.8306, 0.587], ["Si", 0.4996, 0.9987, 0.5879], ["Si", 0.6627, 0.3345, 0.5871], ["Si", 0.836, 0.6706, 0.5855], ["Si", 0.8346, 0.1705, 0.5863], ["C", 0.1635, 0.6675, 0.5705], ["C", 0.3352, 0.005, 0.5735], ["C", 0.163, 0.1695, 0.5718], ["C", 0.3333, 0.5012, 0.5743], ["C", 0.4946, 0.8318, 0.573], ["C", 0.4966, 0.3333, 0.5731], ["C", 0.6656, 0.6671, 0.5734], ["C", 0.8294, 0.9992, 0.5736], ["C", 0.6653, 0.1675, 0.5741], ["C", 0.8287, 0.4997, 0.5722], ["C", 0.9996, 0.835, 0.5709], ["C", 0.9981, 0.3346, 0.5716], ["Si", 0.1665, 0.6668, 0.5312], ["Si", 0.3345, 0.0015, 0.5325], ["Si", 0.1663, 0.1674, 0.5319], ["Si", 0.3338, 0.5003, 0.5329], ["Si", 0.4989, 0.8331, 0.5325], ["Si", 0.4994, 0.3334, 0.5326], ["Si", 0.6661, 0.6666, 0.5326], ["Si", 0.8322, 0.9997, 0.5326], ["Si", 0.6662, 0.1668, 0.5329], ["Si", 0.832, 0.4997, 0.532], ["Si", 0.9996, 0.8333, 0.5314], ["Si", 0.9997, 0.3331, 0.5317], ["C", 0.1667, 0.5, 0.5187], ["C", 0.3333, 0.8333, 0.5187], ["C", 0.1667, 1.0, 0.5187], ["C", 0.3333, 0.3333, 0.5187], ["C", 0.5, 0.6667, 0.5187], ["C", 0.5, 0.1667, 0.5187], ["C", 0.6667, 0.5, 0.5187], ["C", 0.8333, 0.8333, 0.5187], ["C", 0.6667, 1.0, 0.5187], ["C", 0.8333, 0.3333, 0.5187], ["C", 0.0, 0.6667, 0.5187], ["C", 0.0, 0.1667, 0.5187], ["Si", 0.1667, 0.5, 0.4783], ["Si", 0.3333, 0.8333, 0.4783], ["Si", 0.1667, 1.0, 0.4783], ["Si", 0.3333, 0.3333, 0.4783], ["Si", 0.5, 0.6667, 0.4783], ["Si", 0.5, 0.1667, 0.4783], ["Si", 0.6667, 0.5, 0.4783], ["Si", 0.8333, 0.8333, 0.4783], ["Si", 0.6667, 1.0, 0.4783], ["Si", 0.8333, 0.3333, 0.4783], ["Si", 0.0, 0.6667, 0.4783], ["Si", 0.0, 0.1667, 0.4783], ["C", 0.1667, 0.6667, 0.4648], ["C", 0.3333, 0.0, 0.4648], ["C", 0.1667, 0.1667, 0.4648], ["C", 0.3333, 0.5, 0.4648], ["C", 0.5, 0.8333, 0.4648], ["C", 0.5, 0.3333, 0.4648], ["C", 0.6667, 0.6667, 0.4648], ["C", 0.8333, 0.0, 0.4648], ["C", 0.6667, 0.1667, 0.4648], ["C", 0.8333, 0.5, 0.4648], ["C", 0.0, 0.8333, 0.4648], ["C", 0.0, 0.3333, 0.4648], ["Si", 0.1667, 0.6667, 0.4244], ["Si", 0.3333, 0.0, 0.4244], ["Si", 0.1667, 0.1667, 0.4244], ["Si", 0.3333, 0.5, 0.4244], ["Si", 0.5, 0.8333, 0.4244], ["Si", 0.5, 0.3333, 0.4244], ["Si", 0.6667, 0.6667, 0.4244], ["Si", 0.8333, 0.0, 0.4244], ["Si", 0.6667, 0.1667, 0.4244], ["Si", 0.8333, 0.5, 0.4244], ["Si", 0.0, 0.8333, 0.4244], ["Si", 0.0, 0.3333, 0.4244], ["C", 1.0, 0.5, 0.4111], ["C", 0.1667, 0.8333, 0.4111], ["C", 0.0, 0.0, 0.4111], ["C", 0.1667, 0.3333, 0.4111], ["C", 0.3333, 0.6667, 0.4111], ["C", 0.3333, 0.1667, 0.4111], ["C", 0.5, 0.5, 0.4111], ["C", 0.6667, 0.8333, 0.4111], ["C", 0.5, 1.0, 0.4111], ["C", 0.6667, 0.3333, 0.4111], ["C", 0.8333, 0.6667, 0.4111], ["C", 0.8333, 0.1667, 0.4111], ["Si", 1.0, 0.5, 0.3706], ["Si", 0.1667, 0.8333, 0.3706], ["Si", 0.0, 0.0, 0.3706], ["Si", 0.1667, 0.3333, 0.3706], ["Si", 0.3333, 0.6667, 0.3706], ["Si", 0.3333, 0.1667, 0.3706], ["Si", 0.5, 0.5, 0.3706], ["Si", 0.6667, 0.8333, 0.3706], ["Si", 0.5, 1.0, 0.3706], ["Si", 0.6667, 0.3333, 0.3706], ["Si", 0.8333, 0.6667, 0.3706], ["Si", 0.8333, 0.1667, 0.3706], ["C", 0.1667, 0.6667, 0.3571], ["C", 0.3333, 0.0, 0.3571], ["C", 0.1667, 0.1667, 0.3571], ["C", 0.3333, 0.5, 0.3571], ["C", 0.5, 0.8333, 0.3571], ["C", 0.5, 0.3333, 0.3571], ["C", 0.6667, 0.6667, 0.3571], ["C", 0.8333, 0.0, 0.3571], ["C", 0.6667, 0.1667, 0.3571], ["C", 0.8333, 0.5, 0.3571], ["C", 0.0, 0.8333, 0.3571], ["C", 0.0, 0.3333, 0.3571], ["H", 0.1667, 0.6667, 0.3342], ["H", 0.3333, 0.0, 0.3342], ["H", 0.1667, 0.1667, 0.3342], ["H", 0.3333, 0.5, 0.3342], ["H", 0.5, 0.8333, 0.3342], ["H", 0.5, 0.3333, 0.3342], ["H", 0.6667, 0.6667, 0.3342], ["H", 0.8333, 0.0, 0.3342], ["H", 0.6667, 0.1667, 0.3342], ["H", 0.8333, 0.5, 0.3342], ["H", 0.0, 0.8333, 0.3342], ["H", 0.0, 0.3333, 0.3342], ["Si", 0.0041, 0.5016, 0.0012], ["Si", 0.1641, 0.8378, 0.998], ["Si", 0.9966, 0.9968, 0.9993], ["Si", 0.1692, 0.3371, 0.0004], ["Si", 0.3331, 0.6655, 0.0017], ["Si", 0.3401, 0.1733, 0.998], ["Si", 0.4983, 0.5032, 0.0025], ["Si", 0.6662, 0.8313, 0.0007], ["Si", 0.5005, 0.993, 0.9975], ["Si", 0.6638, 0.3356, 0.9999], ["Si", 0.8333, 0.6622, 0.0009], ["Si", 0.8373, 0.1771, 0.9983], ["C", 0.1683, 0.6726, 0.0129], ["C", 0.3359, 0.002, 0.0108], ["C", 0.1677, 0.1663, 0.0116], ["C", 0.3323, 0.5008, 0.0153], ["C", 0.5002, 0.8321, 0.014], ["C", 0.4998, 0.3362, 0.0143], ["C", 0.6686, 0.667, 0.0141], ["C", 0.833, 0.0044, 0.0119], ["C", 0.6644, 0.1657, 0.0114], ["C", 0.834, 0.4971, 0.0139], ["C", 0.9987, 0.8327, 0.0136], ["C", 0.0025, 0.3348, 0.0142], ["Si", 0.1669, 0.6684, 0.0536], ["Si", 0.334, 0.0004, 0.0526], ["Si", 0.167, 0.1664, 0.053], ["Si", 0.3328, 0.4999, 0.0547], ["Si", 0.5001, 0.8336, 0.054], ["Si", 0.4997, 0.3333, 0.0541], ["Si", 0.6672, 0.6669, 0.0542], ["Si", 0.8335, 0.0014, 0.0531], ["Si", 0.666, 0.166, 0.0528], ["Si", 0.8332, 0.4992, 0.054], ["Si", 0.0001, 0.8333, 0.0537], ["Si", 0.0001, 0.3331, 0.054], ["C", 0.1667, 0.5, 0.0672], ["C", 0.3333, 0.8333, 0.0672], ["C", 0.1667, 1.0, 0.0672], ["C", 0.3333, 0.3333, 0.0672], ["C", 0.5, 0.6667, 0.0672], ["C", 0.5, 0.1667, 0.0672], ["C", 0.6667, 0.5, 0.0672], ["C", 0.8333, 0.8333, 0.0672], ["C", 0.6667, 1.0, 0.0672], ["C", 0.8333, 0.3333, 0.0672], ["C", 0.0, 0.6667, 0.0672], ["C", 0.0, 0.1667, 0.0672], ["Si", 0.1667, 0.5, 0.1077], ["Si", 0.3333, 0.8333, 0.1077], ["Si", 0.1667, 1.0, 0.1077], ["Si", 0.3333, 0.3333, 0.1077], ["Si", 0.5, 0.6667, 0.1077], ["Si", 0.5, 0.1667, 0.1077], ["Si", 0.6667, 0.5, 0.1077], ["Si", 0.8333, 0.8333, 0.1077], ["Si", 0.6667, 1.0, 0.1077], ["Si", 0.8333, 0.3333, 0.1077], ["Si", 0.0, 0.6667, 0.1077], ["Si", 0.0, 0.1667, 0.1077], ["C", 0.1667, 0.6667, 0.1212], ["C", 0.3333, 0.0, 0.1212], ["C", 0.1667, 0.1667, 0.1212], ["C", 0.3333, 0.5, 0.1212], ["C", 0.5, 0.8333, 0.1212], ["C", 0.5, 0.3333, 0.1212], ["C", 0.6667, 0.6667, 0.1212], ["C", 0.8333, 0.0, 0.1212], ["C", 0.6667, 0.1667, 0.1212], ["C", 0.8333, 0.5, 0.1212], ["C", 0.0, 0.8333, 0.1212], ["C", 0.0, 0.3333, 0.1212], ["Si", 0.1667, 0.6667, 0.1615], ["Si", 0.3333, 0.0, 0.1615], ["Si", 0.1667, 0.1667, 0.1615], ["Si", 0.3333, 0.5, 0.1615], ["Si", 0.5, 0.8333, 0.1615], ["Si", 0.5, 0.3333, 0.1615], ["Si", 0.6667, 0.6667, 0.1615], ["Si", 0.8333, 0.0, 0.1615], ["Si", 0.6667, 0.1667, 0.1615], ["Si", 0.8333, 0.5, 0.1615], ["Si", 0.0, 0.8333, 0.1615], ["Si", 0.0, 0.3333, 0.1615], ["C", 1.0, 0.5, 0.1748], ["C", 0.1667, 0.8333, 0.1748], ["C", 0.0, 0.0, 0.1748], ["C", 0.1667, 0.3333, 0.1748], ["C", 0.3333, 0.6667, 0.1748], ["C", 0.3333, 0.1667, 0.1748], ["C", 0.5, 0.5, 0.1748], ["C", 0.6667, 0.8333, 0.1748], ["C", 0.5, 1.0, 0.1748], ["C", 0.6667, 0.3333, 0.1748], ["C", 0.8333, 0.6667, 0.1748], ["C", 0.8333, 0.1667, 0.1748], ["Si", 1.0, 0.5, 0.2153], ["Si", 0.1667, 0.8333, 0.2153], ["Si", 0.0, 0.0, 0.2153], ["Si", 0.1667, 0.3333, 0.2153], ["Si", 0.3333, 0.6667, 0.2153], ["Si", 0.3333, 0.1667, 0.2153], ["Si", 0.5, 0.5, 0.2153], ["Si", 0.6667, 0.8333, 0.2153], ["Si", 0.5, 1.0, 0.2153], ["Si", 0.6667, 0.3333, 0.2153], ["Si", 0.8333, 0.6667, 0.2153], ["Si", 0.8333, 0.1667, 0.2153], ["C", 0.1667, 0.6667, 0.2288], ["C", 0.3333, 0.0, 0.2288], ["C", 0.1667, 0.1667, 0.2288], ["C", 0.3333, 0.5, 0.2288], ["C", 0.5, 0.8333, 0.2288], ["C", 0.5, 0.3333, 0.2288], ["C", 0.6667, 0.6667, 0.2288], ["C", 0.8333, 0.0, 0.2288], ["C", 0.6667, 0.1667, 0.2288], ["C", 0.8333, 0.5, 0.2288], ["C", 0.0, 0.8333, 0.2288], ["C", 0.0, 0.3333, 0.2288], ["H", 0.1667, 0.6667, 0.2517], ["H", 0.3333, 0.0, 0.2517], ["H", 0.1667, 0.1667, 0.2517], ["H", 0.3333, 0.5, 0.2517], ["H", 0.5, 0.8333, 0.2517], ["H", 0.5, 0.3333, 0.2517], ["H", 0.6667, 0.6667, 0.2517], ["H", 0.8333, 0.0, 0.2517], ["H", 0.6667, 0.1667, 0.2517], ["H", 0.8333, 0.5, 0.2517], ["H", 0.0, 0.8333, 0.2517], ["H", 0.0, 0.3333, 0.2517], ["Ge", 0.125, 0.3964, 0.8848], ["Ge", 0.2456, 0.0415, 0.7029], ["O", 0.481, 0.3142, 0.6738], ["O", 0.964, 0.3176, 0.7253], ["Ge", 0.0444, 0.8936, 0.9406], ["Ge", 0.1409, 0.6701, 0.6346], ["O", 0.0436, 0.6371, 0.8445], ["O", 0.4284, 0.0934, 0.7102], ["O", 0.1545, 0.8502, 0.9628], ["Ge", 0.0062, 0.2626, 0.8], ["O", 0.8758, 0.4553, 0.9205], ["Ge", 0.8187, 0.5755, 0.932], ["O", 0.5944, 0.7673, 0.8625], ["O", 0.3047, 0.7368, 0.8176], ["O", 0.6258, 0.1703, 0.9048], ["O", 0.9681, 0.1623, 0.769], ["O", 0.6362, 0.8704, 0.7751], ["O", 0.343, 0.6586, 0.9665], ["Ge", 0.1191, 0.7137, 0.7284], ["O", 0.8493, 0.2119, 0.9636], ["Ga", 0.8578, 0.9807, 0.6818], ["O", 0.8779, 0.0098, 0.7193], ["O", 0.1534, 0.4719, 0.9202], ["O", 0.2204, 0.6472, 0.7119], ["O", 0.7326, 0.5478, 0.6685], ["O", 0.046, 0.6795, 0.6645], ["O", 0.8443, 0.5805, 0.8025], ["O", 0.2938, 0.6609, 0.621], ["O", 0.0084, 0.994, 0.6191], ["Ge", 0.8556, 0.5613, 0.8399], ["O", 0.1492, 0.3363, 0.6213], ["O", 0.8415, 0.764, 0.7608], ["O", 0.1652, 0.8289, 0.6181], ["O", 0.7535, 0.38, 0.8505], ["Ge", 0.5556, 0.9039, 0.7459], ["O", 0.9293, 0.9393, 0.8593], ["O", 0.6526, 0.3527, 0.9653], ["O", 0.5088, 0.1248, 0.8458], ["O", 0.9458, 0.5704, 0.7182], ["Ge", 0.5422, 0.8406, 0.9432], ["O", 0.2073, 0.1765, 0.7105], ["O", 0.121, 0.4524, 0.8039], ["Ge", 0.8653, 0.1402, 0.7385], ["O", 0.5522, 0.572, 0.7812], ["O", 0.653, 0.8102, 0.9662], ["Ge", 0.756, 0.7874, 0.8513], ["O", 0.3975, 0.8918, 0.887], ["O", 0.1338, 0.8782, 0.72], ["O", 0.7211, 0.3075, 0.6981], ["O", 0.3755, 0.8452, 0.7527], ["Ge", 0.891, 0.6992, 0.6565], ["Ge", 0.2514, 0.2008, 0.9039], ["Ga", 0.3164, 0.3616, 0.7216], ["O", 0.6363, 0.4914, 0.9212], ["O", 0.2393, 0.0833, 0.8444], ["Ga", 0.2949, 0.837, 0.7875], ["O", 0.1791, 0.3591, 0.9657], ["O", 0.0055, 0.3766, 0.8574], ["O", 0.5106, 0.4946, 0.6231], ["O", 0.3593, 0.0267, 0.7917], ["Ge", 0.8189, 0.2615, 0.8461], ["O", 0.0038, 0.5084, 0.6183], ["O", 0.4813, 0.4999, 0.967], ["Ge", 0.3139, 0.5059, 0.9434], ["O", 0.5478, 0.7859, 0.7187], ["O", 0.2598, 0.5702, 0.8656], ["Ge", 0.9969, 0.2775, 0.6443], ["O", 0.0614, 0.8946, 0.8062], ["O", 0.6748, 0.9387, 0.9166], ["O", 0.9824, 0.9789, 0.9646], ["O", 0.8474, 0.1858, 0.6214], ["O", 0.1001, 0.7255, 0.7677], ["O", 0.8482, 0.678, 0.6198], ["Ge", 0.7499, 0.1101, 0.902], ["Ge", 0.0601, 0.0159, 0.8321], ["O", 0.9117, 0.8524, 0.6718], ["Ge", 0.9563, 0.7445, 0.7848], ["Ge", 0.6927, 0.7475, 0.781], ["Ge", 0.164, 0.579, 0.8323], ["O", 0.0213, 0.5082, 0.9668], ["O", 0.359, 0.5032, 0.6957], ["Ge", 0.4715, 0.0787, 0.8824], ["O", 0.5017, 0.9631, 0.9623], ["O", 0.8327, 0.23, 0.8104], ["Ge", 0.5506, 0.2793, 0.7058], ["O", 0.7733, 0.6362, 0.8602], ["O", 0.9309, 0.2434, 0.9111], ["O", 0.4171, 0.7781, 0.6672], ["O", 0.4013, 0.1841, 0.8969], ["O", 0.0757, 0.1794, 0.8214], ["O", 0.6567, 0.3396, 0.6222], ["O", 0.1774, 0.268, 0.8791], ["Ge", 0.9093, 0.4068, 0.702], ["O", 0.5097, 0.3687, 0.7343], ["O", 0.7596, 0.0997, 0.8645], ["Ge", 0.3882, 0.1333, 0.821], ["Ge", 0.4555, 0.3902, 0.7731], ["O", 0.6411, 0.8202, 0.6218], ["Ge", 0.5089, 0.3671, 0.9463], ["Ge", 0.3893, 0.6782, 0.6993], ["O", 0.354, 0.3701, 0.924], ["Ge", 0.5689, 0.8972, 0.6462], ["O", 0.9368, 0.7496, 0.9174], ["O", 0.8344, 0.6545, 0.9664], ["O", 0.4646, 0.3075, 0.8045], ["Ge", 0.1496, 0.0913, 0.6434], ["O", 0.7735, 0.8064, 0.8142], ["O", 0.3658, 0.1994, 0.9631], ["Ga", 0.4351, 0.7434, 0.8804], ["O", 0.7124, 0.0055, 0.6683], ["O", 0.991, 0.396, 0.6691], ["O", 0.3078, 0.1804, 0.6212], ["O", 0.4401, 0.6803, 0.9198], ["Ge", 0.9529, 0.3692, 0.9405], ["O", 0.0362, 0.1523, 0.6631], ["O", 0.679, 0.0894, 0.7406], ["O", 0.21, 0.0068, 0.6662], ["Ge", 0.5929, 0.4243, 0.6461], ["O", 0.2913, 0.3626, 0.7603], ["O", 0.5072, 0.9882, 0.623], ["O", 0.1207, 0.0334, 0.9155]]}, "structure_after_r2scan": {"lattice_angstrom": [[9.228, 5.328, 0.0], [-9.228, 5.328, 0.0], [0.0, 0.0, 46.771]], "sites_fractional": [["Si", 0.9968, 0.4996, 0.5833], ["Si", 0.1659, 0.8345, 0.5833], ["Si", 0.9996, 0.9982, 0.5844], ["Si", 0.1628, 0.3342, 0.5858], ["Si", 0.3254, 0.6652, 0.5861], ["Si", 0.3275, 0.1686, 0.5863], ["Si", 0.5019, 0.4988, 0.5879], ["Si", 0.6612, 0.8299, 0.5868], ["Si", 0.5008, 0.9976, 0.588], ["Si", 0.6634, 0.3329, 0.5868], ["Si", 0.8362, 0.6691, 0.5854], ["Si", 0.8351, 0.1692, 0.586], ["C", 0.164, 0.6665, 0.5706], ["C", 0.3357, 0.0036, 0.5737], ["C", 0.1635, 0.1682, 0.5719], ["C", 0.3339, 0.5005, 0.5745], ["C", 0.4957, 0.8309, 0.5731], ["C", 0.4972, 0.3323, 0.5731], ["C", 0.6661, 0.6662, 0.5735], ["C", 0.8302, 0.9984, 0.5735], ["C", 0.6658, 0.1663, 0.574], ["C", 0.8292, 0.4987, 0.5722], ["C", 0.9995, 0.8337, 0.5709], ["C", 0.9986, 0.3336, 0.5715], ["Si", 0.1665, 0.6666, 0.5312], ["Si", 0.3347, 0.0013, 0.5326], ["Si", 0.1662, 0.1672, 0.5319], ["Si", 0.334, 0.5002, 0.5328], ["Si", 0.4989, 0.8328, 0.5325], ["Si", 0.4994, 0.3331, 0.5325], ["Si", 0.6663, 0.6664, 0.5326], ["Si", 0.8324, 0.9995, 0.5325], ["Si", 0.6663, 0.1665, 0.5328], ["Si", 0.8321, 0.4995, 0.532], ["Si", 0.9996, 0.833, 0.5314], ["Si", 0.9997, 0.3329, 0.5316], ["C", 0.1667, 0.5, 0.5187], ["C", 0.3333, 0.8333, 0.5187], ["C", 0.1667, 1.0, 0.5187], ["C", 0.3333, 0.3333, 0.5187], ["C", 0.5, 0.6667, 0.5187], ["C", 0.5, 0.1667, 0.5187], ["C", 0.6667, 0.5, 0.5187], ["C", 0.8333, 0.8333, 0.5187], ["C", 0.6667, 1.0, 0.5187], ["C", 0.8333, 0.3333, 0.5187], ["C", 0.0, 0.6667, 0.5187], ["C", 0.0, 0.1667, 0.5187], ["Si", 0.1667, 0.5, 0.4783], ["Si", 0.3333, 0.8333, 0.4783], ["Si", 0.1667, 1.0, 0.4783], ["Si", 0.3333, 0.3333, 0.4783], ["Si", 0.5, 0.6667, 0.4783], ["Si", 0.5, 0.1667, 0.4783], ["Si", 0.6667, 0.5, 0.4783], ["Si", 0.8333, 0.8333, 0.4783], ["Si", 0.6667, 1.0, 0.4783], ["Si", 0.8333, 0.3333, 0.4783], ["Si", 0.0, 0.6667, 0.4783], ["Si", 0.0, 0.1667, 0.4783], ["C", 0.1667, 0.6667, 0.4648], ["C", 0.3333, 0.0, 0.4648], ["C", 0.1667, 0.1667, 0.4648], ["C", 0.3333, 0.5, 0.4648], ["C", 0.5, 0.8333, 0.4648], ["C", 0.5, 0.3333, 0.4648], ["C", 0.6667, 0.6667, 0.4648], ["C", 0.8333, 0.0, 0.4648], ["C", 0.6667, 0.1667, 0.4648], ["C", 0.8333, 0.5, 0.4648], ["C", 0.0, 0.8333, 0.4648], ["C", 0.0, 0.3333, 0.4648], ["Si", 0.1667, 0.6667, 0.4244], ["Si", 0.3333, 0.0, 0.4244], ["Si", 0.1667, 0.1667, 0.4244], ["Si", 0.3333, 0.5, 0.4244], ["Si", 0.5, 0.8333, 0.4244], ["Si", 0.5, 0.3333, 0.4244], ["Si", 0.6667, 0.6667, 0.4244], ["Si", 0.8333, 0.0, 0.4244], ["Si", 0.6667, 0.1667, 0.4244], ["Si", 0.8333, 0.5, 0.4244], ["Si", 0.0, 0.8333, 0.4244], ["Si", 0.0, 0.3333, 0.4244], ["C", 1.0, 0.5, 0.4111], ["C", 0.1667, 0.8333, 0.4111], ["C", 0.0, 0.0, 0.4111], ["C", 0.1667, 0.3333, 0.4111], ["C", 0.3333, 0.6667, 0.4111], ["C", 0.3333, 0.1667, 0.4111], ["C", 0.5, 0.5, 0.4111], ["C", 0.6667, 0.8333, 0.4111], ["C", 0.5, 1.0, 0.4111], ["C", 0.6667, 0.3333, 0.4111], ["C", 0.8333, 0.6667, 0.4111], ["C", 0.8333, 0.1667, 0.4111], ["Si", 1.0, 0.5, 0.3706], ["Si", 0.1667, 0.8333, 0.3706], ["Si", 0.0, 0.0, 0.3706], ["Si", 0.1667, 0.3333, 0.3706], ["Si", 0.3333, 0.6667, 0.3706], ["Si", 0.3333, 0.1667, 0.3706], ["Si", 0.5, 0.5, 0.3706], ["Si", 0.6667, 0.8333, 0.3706], ["Si", 0.5, 1.0, 0.3706], ["Si", 0.6667, 0.3333, 0.3706], ["Si", 0.8333, 0.6667, 0.3706], ["Si", 0.8333, 0.1667, 0.3706], ["C", 0.1667, 0.6667, 0.3571], ["C", 0.3333, 0.0, 0.3571], ["C", 0.1667, 0.1667, 0.3571], ["C", 0.3333, 0.5, 0.3571], ["C", 0.5, 0.8333, 0.3571], ["C", 0.5, 0.3333, 0.3571], ["C", 0.6667, 0.6667, 0.3571], ["C", 0.8333, 0.0, 0.3571], ["C", 0.6667, 0.1667, 0.3571], ["C", 0.8333, 0.5, 0.3571], ["C", 0.0, 0.8333, 0.3571], ["C", 0.0, 0.3333, 0.3571], ["H", 0.1667, 0.6667, 0.3342], ["H", 0.3333, 0.0, 0.3342], ["H", 0.1667, 0.1667, 0.3342], ["H", 0.3333, 0.5, 0.3342], ["H", 0.5, 0.8333, 0.3342], ["H", 0.5, 0.3333, 0.3342], ["H", 0.6667, 0.6667, 0.3342], ["H", 0.8333, 0.0, 0.3342], ["H", 0.6667, 0.1667, 0.3342], ["H", 0.8333, 0.5, 0.3342], ["H", 0.0, 0.8333, 0.3342], ["H", 0.0, 0.3333, 0.3342], ["Si", 0.0051, 0.4997, 0.001], ["Si", 0.1651, 0.8363, 0.9983], ["Si", 0.9973, 0.9956, 0.9993], ["Si", 0.1697, 0.3354, 0.0006], ["Si", 0.3349, 0.6654, 0.0017], ["Si", 0.3408, 0.1713, 0.9982], ["Si", 0.4992, 0.502, 0.0026], ["Si", 0.6681, 0.8305, 0.0011], ["Si", 0.501, 0.9919, 0.9978], ["Si", 0.6653, 0.3342, 0.0003], ["Si", 0.8345, 0.661, 0.0008], ["Si", 0.837, 0.1748, 0.9989], ["C", 0.1692, 0.671, 0.0127], ["C", 0.3365, 0.0006, 0.011], ["C", 0.1684, 0.165, 0.0116], ["C", 0.3332, 0.5001, 0.0151], ["C", 0.5014, 0.8313, 0.0142], ["C", 0.5007, 0.3353, 0.0143], ["C", 0.6696, 0.6654, 0.0141], ["C", 0.8342, 0.0032, 0.0121], ["C", 0.6645, 0.1644, 0.0118], ["C", 0.8356, 0.4962, 0.0139], ["C", 0.9992, 0.8315, 0.0136], ["C", 0.0033, 0.3334, 0.0143], ["Si", 0.1671, 0.668, 0.0536], ["Si", 0.3341, 0.0002, 0.0527], ["Si", 0.167, 0.166, 0.053], ["Si", 0.333, 0.4999, 0.0547], ["Si", 0.5001, 0.8333, 0.0541], ["Si", 0.4998, 0.3332, 0.0542], ["Si", 0.6674, 0.6664, 0.0542], ["Si", 0.8337, 0.0012, 0.0532], ["Si", 0.6658, 0.1657, 0.053], ["Si", 0.8336, 0.499, 0.0539], ["Si", 0.0001, 0.833, 0.0537], ["Si", 0.0002, 0.3329, 0.054], ["C", 0.1667, 0.5, 0.0672], ["C", 0.3333, 0.8333, 0.0672], ["C", 0.1667, 1.0, 0.0672], ["C", 0.3333, 0.3333, 0.0672], ["C", 0.5, 0.6667, 0.0672], ["C", 0.5, 0.1667, 0.0672], ["C", 0.6667, 0.5, 0.0672], ["C", 0.8333, 0.8333, 0.0672], ["C", 0.6667, 1.0, 0.0672], ["C", 0.8333, 0.3333, 0.0672], ["C", 0.0, 0.6667, 0.0672], ["C", 0.0, 0.1667, 0.0672], ["Si", 0.1667, 0.5, 0.1077], ["Si", 0.3333, 0.8333, 0.1077], ["Si", 0.1667, 1.0, 0.1077], ["Si", 0.3333, 0.3333, 0.1077], ["Si", 0.5, 0.6667, 0.1077], ["Si", 0.5, 0.1667, 0.1077], ["Si", 0.6667, 0.5, 0.1077], ["Si", 0.8333, 0.8333, 0.1077], ["Si", 0.6667, 1.0, 0.1077], ["Si", 0.8333, 0.3333, 0.1077], ["Si", 0.0, 0.6667, 0.1077], ["Si", 0.0, 0.1667, 0.1077], ["C", 0.1667, 0.6667, 0.1212], ["C", 0.3333, 0.0, 0.1212], ["C", 0.1667, 0.1667, 0.1212], ["C", 0.3333, 0.5, 0.1212], ["C", 0.5, 0.8333, 0.1212], ["C", 0.5, 0.3333, 0.1212], ["C", 0.6667, 0.6667, 0.1212], ["C", 0.8333, 0.0, 0.1212], ["C", 0.6667, 0.1667, 0.1212], ["C", 0.8333, 0.5, 0.1212], ["C", 0.0, 0.8333, 0.1212], ["C", 0.0, 0.3333, 0.1212], ["Si", 0.1667, 0.6667, 0.1615], ["Si", 0.3333, 0.0, 0.1615], ["Si", 0.1667, 0.1667, 0.1615], ["Si", 0.3333, 0.5, 0.1615], ["Si", 0.5, 0.8333, 0.1615], ["Si", 0.5, 0.3333, 0.1615], ["Si", 0.6667, 0.6667, 0.1615], ["Si", 0.8333, 0.0, 0.1615], ["Si", 0.6667, 0.1667, 0.1615], ["Si", 0.8333, 0.5, 0.1615], ["Si", 0.0, 0.8333, 0.1615], ["Si", 0.0, 0.3333, 0.1615], ["C", 1.0, 0.5, 0.1748], ["C", 0.1667, 0.8333, 0.1748], ["C", 0.0, 0.0, 0.1748], ["C", 0.1667, 0.3333, 0.1748], ["C", 0.3333, 0.6667, 0.1748], ["C", 0.3333, 0.1667, 0.1748], ["C", 0.5, 0.5, 0.1748], ["C", 0.6667, 0.8333, 0.1748], ["C", 0.5, 1.0, 0.1748], ["C", 0.6667, 0.3333, 0.1748], ["C", 0.8333, 0.6667, 0.1748], ["C", 0.8333, 0.1667, 0.1748], ["Si", 1.0, 0.5, 0.2153], ["Si", 0.1667, 0.8333, 0.2153], ["Si", 0.0, 0.0, 0.2153], ["Si", 0.1667, 0.3333, 0.2153], ["Si", 0.3333, 0.6667, 0.2153], ["Si", 0.3333, 0.1667, 0.2153], ["Si", 0.5, 0.5, 0.2153], ["Si", 0.6667, 0.8333, 0.2153], ["Si", 0.5, 1.0, 0.2153], ["Si", 0.6667, 0.3333, 0.2153], ["Si", 0.8333, 0.6667, 0.2153], ["Si", 0.8333, 0.1667, 0.2153], ["C", 0.1667, 0.6667, 0.2288], ["C", 0.3333, 0.0, 0.2288], ["C", 0.1667, 0.1667, 0.2288], ["C", 0.3333, 0.5, 0.2288], ["C", 0.5, 0.8333, 0.2288], ["C", 0.5, 0.3333, 0.2288], ["C", 0.6667, 0.6667, 0.2288], ["C", 0.8333, 0.0, 0.2288], ["C", 0.6667, 0.1667, 0.2288], ["C", 0.8333, 0.5, 0.2288], ["C", 0.0, 0.8333, 0.2288], ["C", 0.0, 0.3333, 0.2288], ["H", 0.1667, 0.6667, 0.2517], ["H", 0.3333, 0.0, 0.2517], ["H", 0.1667, 0.1667, 0.2517], ["H", 0.3333, 0.5, 0.2517], ["H", 0.5, 0.8333, 0.2517], ["H", 0.5, 0.3333, 0.2517], ["H", 0.6667, 0.6667, 0.2517], ["H", 0.8333, 0.0, 0.2517], ["H", 0.6667, 0.1667, 0.2517], ["H", 0.8333, 0.5, 0.2517], ["H", 0.0, 0.8333, 0.2517], ["H", 0.0, 0.3333, 0.2517], ["Ge", 0.1518, 0.3991, 0.8843], ["Ge", 0.2514, 0.0368, 0.7022], ["O", 0.4858, 0.3087, 0.6735], ["O", 0.9757, 0.3175, 0.7251], ["Ge", 0.0442, 0.8876, 0.9413], ["Ge", 0.1417, 0.6678, 0.6341], ["O", 0.066, 0.6312, 0.8454], ["O", 0.4338, 0.0864, 0.709], ["O", 0.1562, 0.8473, 0.9631], ["Ge", 0.0279, 0.2569, 0.8003], ["O", 0.8796, 0.45, 0.9205], ["Ge", 0.8225, 0.5703, 0.9321], ["O", 0.6122, 0.7533, 0.8629], ["O", 0.3237, 0.7326, 0.8166], ["O", 0.6322, 0.1633, 0.905], ["O", 0.9884, 0.1647, 0.7683], ["O", 0.6639, 0.8659, 0.7741], ["O", 0.3512, 0.6601, 0.9662], ["Ge", 0.128, 0.7083, 0.7274], ["O", 0.8468, 0.208, 0.9644], ["Ga", 0.8629, 0.9773, 0.6816], ["O", 0.8889, 0.0084, 0.719], ["O", 0.1617, 0.465, 0.9196], ["O", 0.2332, 0.6454, 0.7117], ["O", 0.7348, 0.541, 0.6683], ["O", 0.0477, 0.675, 0.6644], ["O", 0.8683, 0.5671, 0.8029], ["O", 0.2962, 0.6621, 0.6212], ["O", 0.0098, 0.9909, 0.6191], ["Ge", 0.8782, 0.5521, 0.8404], ["O", 0.1506, 0.3333, 0.6212], ["O", 0.8572, 0.7471, 0.7606], ["O", 0.1628, 0.8261, 0.6182], ["O", 0.7743, 0.3707, 0.8503], ["Ge", 0.5777, 0.9003, 0.7459], ["O", 0.9445, 0.9332, 0.8576], ["O", 0.6558, 0.3509, 0.9656], ["O", 0.526, 0.1228, 0.8461], ["O", 0.9544, 0.5658, 0.7178], ["Ge", 0.5352, 0.8292, 0.945], ["O", 0.2142, 0.1719, 0.7104], ["O", 0.1416, 0.4459, 0.8048], ["Ge", 0.8816, 0.1406, 0.7386], ["O", 0.5623, 0.5631, 0.7786], ["O", 0.6578, 0.8113, 0.9666], ["Ge", 0.7737, 0.7758, 0.8511], ["O", 0.4069, 0.8828, 0.8849], ["O", 0.1445, 0.8744, 0.7201], ["O", 0.7277, 0.2993, 0.6985], ["O", 0.3982, 0.8403, 0.7529], ["Ge", 0.8922, 0.6937, 0.6562], ["Ge", 0.2588, 0.1915, 0.9046], ["Ga", 0.3237, 0.3562, 0.7218], ["O", 0.64, 0.4867, 0.9214], ["O", 0.2559, 0.0709, 0.8441], ["Ga", 0.3129, 0.8325, 0.7867], ["O", 0.1815, 0.3577, 0.9658], ["O", 0.0235, 0.3691, 0.8586], ["O", 0.5121, 0.4925, 0.6232], ["O", 0.3792, 0.0222, 0.7914], ["Ge", 0.8387, 0.2504, 0.8476], ["O", 0.0048, 0.5059, 0.6183], ["O", 0.4819, 0.4964, 0.9668], ["Ge", 0.3194, 0.5003, 0.9437], ["O", 0.5655, 0.7841, 0.7179], ["O", 0.2839, 0.567, 0.8651], ["Ge", 0.998, 0.2721, 0.6437], ["O", 0.0787, 0.8831, 0.8057], ["O", 0.6603, 0.9223, 0.9161], ["O", 0.9829, 0.9758, 0.9645], ["O", 0.8476, 0.182, 0.6212], ["O", 0.1179, 0.7186, 0.7668], ["O", 0.8471, 0.6742, 0.6198], ["Ge", 0.754, 0.0999, 0.9038], ["Ge", 0.079, 0.0066, 0.8312], ["O", 0.9107, 0.8442, 0.6724], ["Ge", 0.9728, 0.7314, 0.7849], ["Ge", 0.7088, 0.7346, 0.7801], ["Ge", 0.1874, 0.5767, 0.8324], ["O", 0.0253, 0.5033, 0.9665], ["O", 0.3721, 0.5017, 0.6968], ["Ge", 0.4802, 0.0709, 0.8823], ["O", 0.5016, 0.9597, 0.9627], ["O", 0.854, 0.2141, 0.8122], ["Ge", 0.5568, 0.2721, 0.7049], ["O", 0.7973, 0.6292, 0.8606], ["O", 0.9323, 0.2311, 0.9132], ["O", 0.4286, 0.7753, 0.6674], ["O", 0.406, 0.1718, 0.897], ["O", 0.1039, 0.1717, 0.8192], ["O", 0.6571, 0.3347, 0.6219], ["O", 0.1891, 0.2597, 0.879], ["Ge", 0.9158, 0.4017, 0.7016], ["O", 0.5178, 0.3593, 0.734], ["O", 0.771, 0.0887, 0.8663], ["Ge", 0.4063, 0.1277, 0.8208], ["Ge", 0.4654, 0.379, 0.7724], ["O", 0.6449, 0.8192, 0.6218], ["Ge", 0.5127, 0.3635, 0.9467], ["Ge", 0.4033, 0.6775, 0.6993], ["O", 0.3587, 0.3617, 0.9242], ["Ge", 0.5758, 0.8984, 0.6459], ["O", 0.9392, 0.745, 0.9175], ["O", 0.8387, 0.6528, 0.9663], ["O", 0.4797, 0.3015, 0.8041], ["Ge", 0.1523, 0.088, 0.6429], ["O", 0.7849, 0.7828, 0.8138], ["O", 0.3693, 0.1961, 0.9633], ["Ga", 0.4617, 0.7452, 0.8818], ["O", 0.7193, 0.0057, 0.6683], ["O", 0.9943, 0.3904, 0.6688], ["O", 0.3101, 0.1791, 0.6213], ["O", 0.4457, 0.6703, 0.9202], ["Ge", 0.9539, 0.3616, 0.9408], ["O", 0.039, 0.1483, 0.6628], ["O", 0.6954, 0.0874, 0.742], ["O", 0.2099, 0.0011, 0.6658], ["Ge", 0.5946, 0.4205, 0.6455], ["O", 0.2996, 0.351, 0.7607], ["O", 0.5108, 0.9875, 0.6232], ["O", 0.1249, 0.0252, 0.9157]]}, "definitions": "The barrier for holes is the channel's valence edge less the insulator's, and that for electrons is the insulator's conduction edge less the channel's. By our own rule, the glass's valence edge passes over one filled level for every 20 anions, which in oxides usually puts it 0.2 to 0.7 eV under the highest, and with nitrogen can put it further. Its conduction edge passes over up to as many empty levels that are spread over fewer than ten atoms.", "run_times": ["r²SCAN and HSE06 on the channel's crystal (8 atoms): 8 s on 16 vCPUs (Intel Xeon).", "melt, quench and vibrations of the glass with PET-MAD, 6 runs (115 atoms): 2,161 to 2,364 s each on 4 vCPUs (AMD EPYC).", "r²SCAN relaxation of the glass in the DFT code, 6 runs (115 atoms): 174 to 769 s each on 16 vCPUs (AMD EPYC, Intel Xeon).", "levels of the glass in the DFT code, once with HSE06 and twice with dielectric-dependent PBE0, 6 runs (115 atoms): 509 to 985 s each on 16 vCPUs (AMD EPYC, Intel Xeon).", "melt and quench of the insulator on the channel with PET-MAD, 10 runs (289 atoms): 1,034 to 2,108 s each on 16 vCPUs (AMD EPYC, Intel Xeon).", "r²SCAN relaxation of the stack in the DFT code, 10 runs (385 atoms): 196 to 466 s each on 16 vCPUs (AMD EPYC, Intel Xeon)."]}